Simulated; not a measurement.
{"formula": "Ca3BiP", "space_group": "Pnma", "property": "band gap under pressure", "method": {"name": "r²SCAN+rVV10, from cells of slightly less and more volume with the shape and atoms relaxed, at 0 K", "program": "dft", "known_error": "In our tests of r²SCAN on nine mostly stiff crystals without moments, the gap's dE/d ln V was on average 1.0 eV from the measured one and its dE/dP 7 meV per GPa, though a soft crystal's error per GPa can be many times that."}, "notes": ["The slopes leave out spin–orbit coupling, which can change them.", "The remaining notes are on the crystal's structure and ground state.", "Without spin–orbit coupling, the gap in r²SCAN+rVV10 of a compound of Pb, Bi or Po can be far wider than the real one, as it is in PbTe and Bi₂Te₃.", "With spin–orbit coupling a gap in r²SCAN+rVV10 is usually too narrow, so it needn't be nearer the real one than the gap without."], "structure": {"cell": {"a": 7.785, "b": 10.643, "c": 7.479}, "sites": [["Ca", "4c", 0.0385, 0.25, 0.0992], ["Ca", "8d", 0.1986, 0.0506, 0.6961], ["Bi", "4c", 0.4391, 0.25, 0.9842], ["P", "4a", 0, 0, 0]], "relaxed_in": "r²SCAN+rVV10", "starting_structure": "a calculated one from the Open Quantum Materials Database"}, "values": {"gap_slope_with_pressure_meV_per_GPa": 56.5, "gap_slope_with_log_volume_eV": -2.34, "least_direct_gap_slope_with_log_volume_eV": -2.34, "hydrostatic_bulk_modulus_GPa": 41.3}, "ground_state": {"method": "r²SCAN+rVV10", "program": "dft", "energy_above_hull_meV_per_atom": 0, "band_gap_eV": 1.37, "band_gap_with_spin_orbit_eV": 1.08, "magnetic_order": "none"}, "notes_on_the_results": {"notes": ["With 2% less and more volume (steps of 0.02 in ln V), and the shape and atoms relaxed, the pressure changes by +0.86 and −0.80 GPa, which is a bulk modulus of 41.3 GPa. Each 1% of volume changes a by 0.30%, b by 0.32% and c by 0.38%.", "The r²SCAN+rVV10 gap changes by +44 meV when squeezed and by −50 meV when stretched, so dE/d ln V is −2.34 eV and dE/dP is 56.5 meV per GPa.", "The gap stays direct, so the least direct gap has nearly the same slope."]}, "run_times": {"this_property": ["r²SCAN+rVV10 relaxation in a fixed cell, 8 runs (20 atoms, 72 k-points): from 14 s (1 step) to 25 s (3 steps) on 16 vCPUs (AMD EPYC), summing to 2.8 min.", "r²SCAN+rVV10 single point with band energies, 3 runs (20 atoms, 3×3×3 k-mesh, bands at 33 k-points): 14 to 15 s each on 16 vCPUs (AMD EPYC), summing to 43 s.", "Together these used 56 vCPU-minutes."]}}